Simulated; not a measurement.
{"material": "amorphous SiO₂/largely crystalline HfO₂ with an oxide layer of 75% Mo and 25% P", "family": "dipole layers between amorphous silica and largely crystalline hafnia", "design": {"dopant": "Mo", "codopant": "P", "share": 25}, "added_cations_1e14_per_cm2": {"Mo": 5.44, "P": 1.81}, "method": "Learned potentials made this structure. NEP89 quenched the two films, and PET-MAD relaxed them, and then, with every mass set to 25 u, melted the middle of the stack at 5000 K, held it at 3200 K for 4.5 ps, cooled it to 1400 K in 9 ps and then to 100 K, and relaxed it. r²SCAN at 500 eV (PAW, Γ point, dipole correction) then relaxed it for up to 12 steps, towards 0.12 eV/Å. Atoms tagged 0 stayed where the potentials put them, and those tagged 2 moved as one body. The undoped stacks' and crystalline oxides' values were calculated beforehand in the DFT code, with the same PAW files. A threshold shift is the vacuum step of a blank, which is the same stack with a layer of HfO₂, less this stack's. In trials with P alone, no chain of bonds joined the silica to the hafnia in 3 of 16 cells. The shift of such a cell is that of two separate faces with the oxide between them, and not of a bonded gate stack.", "check_against_measurements": "This method missed its check: for six elements, differences between mean shifts were 0.32 V off, where 0.25 was allowed and predicting no change gives 0.44. That supports a large change's direction, and not its size. The other quantities are unchecked. No measured shift was compared for Mo. No measured shift was compared for P.", "limits": "There is no silicon channel, gate metal or fixed charge, and the layer was put at the interface by hand. The potentials have no explicit long-range electrostatics. PET-MAD's energies favour large dipoles more than r²SCAN's do, so it probably exaggerates differences between layers. The slab's free faces can set its gap. The melt's height is fixed by an assumed volume for each oxide, which the added thickness mostly repeats.", "note": "This is one small glass. Its step scatters from glass to glass by 0.6 to 1.2 V, depending on the layer, so only the mean of many is a prediction. A state's shares are as the DFT code divides it among the atoms, and another division would give other shares.", "zero_of_the_shifts": "The blank only adds HfO₂ to HfO₂, which should shift nothing, yet its vacuum step lies 0.26 ± 0.05 V from that of the stack with no layer, for an unknown cause. So the zero of these shifts is unsure by about that much, and those from the blank were mostly more negative than the measured ones. This layer's mean shift is negative from the blank and positive from the stack with no layer, so the calculation doesn't show which way it moves a threshold.", "left_out_of_the_mean_because": "the gap was under 0.2 eV", "r2SCAN": {"vacuum_step_hafnia_less_silica_eV": 1.291, "slab_gap_eV": 0.024, "highest_filled_state_shares": {"Si": 0.0, "O": 0.96, "Hf": 0.04, "Mo": 0.0, "P": 0.0}, "lowest_empty_state_shares": {"Si": 0.03, "O": 0.35, "Hf": 0.0, "Mo": 0.62, "P": 0.0}, "threshold_shift_V": -2.907, "largest_force_left_eV_per_angstrom": 0.085, "dopants": {"Mo": {"effective_coordination_number": 4.35, "oxygen_bond_angstrom": 1.819, "share_of_its_oxygens_on_Si": 0.18, "share_of_its_oxygens_on_Hf": 0.68}, "P": {"effective_coordination_number": 3.94, "oxygen_bond_angstrom": 1.536, "share_of_its_oxygens_on_Si": 0.12, "share_of_its_oxygens_on_Hf": 0.75}}, "Si_O_Si_bridges": 45, "oxygens_on_one_Si": 6, "O_O_bonds": 0}, "structure_from_the_learned_potentials": {"cell_angstrom": [10.5, 10.5, 31.0], "elements": "Si O Si O O O O O O Si O O O O Si Si O Si O Si O O O O Si O Si Si O O Si O O Si Si Si O O O Si O Si O O O Si Si Si Si O O O O O O O O O O O Si Si O O Si O O Si O O O O Hf O O O O O O O O O O O Hf Hf Hf O Hf O O O O O Hf Hf O O Hf O Hf O O O Hf O O O O Hf Hf O O Hf O O O O Hf Hf O O Hf Hf O O Hf O O Hf O O O Hf Hf O O O Hf O Hf O Hf O O Mo O O O O O Mo O O O Mo O O O Mo O O O P O Mo O O O O P O Mo O O", "tags": "1110101011001010111000011000011000001001101011011110011011100010000111001111212221121112122211122121222212112221222121112112111221111221122122221111111111111111111111111111111", "positions_angstrom": [[5.364, 9.507, 11.354], [10.373, 0.782, 10.227], [3.32, 7.764, 12.457], [9.895, 1.526, 6.326], [6.308, 2.801, 12.595], [2.95, 8.216, 5.603], [1.958, 7.516, 11.678], [3.954, 6.67, 9.028], [8.826, 1.95, 13.693], [10.053, 0.862, 13.49], [7.539, 0.433, 5.557], [5.524, 9.154, 5.528], [1.138, 3.99, 12.547], [8.316, 4.594, 7.969], [9.003, 0.479, 11.001], [4.426, 3.384, 8.851], [3.532, 2.376, 12.58], [6.933, 5.339, 8.653], [9.715, 3.648, 16.528], [0.412, 2.685, 6.868], [1.203, 8.597, 7.515], [1.874, 0.763, 8.493], [1.94, 2.366, 6.452], [6.331, 6.789, 8.071], [10.205, 4.801, 12.722], [10.326, 4.081, 6.304], [7.068, 9.426, 5.999], [8.041, 10.284, 8.598], [0.317, 2.795, 8.497], [6.482, 8.584, 12.214], [1.913, 2.578, 12.215], [9.375, 7.399, 7.549], [2.1, 6.208, 7.098], [9.219, 7.242, 5.931], [4.06, 9.236, 6.258], [2.875, 1.327, 7.303], [0.954, 1.495, 12.947], [3.12, 4.274, 8.523], [8.546, 5.795, 5.606], [7.968, 2.715, 12.502], [3.915, 9.187, 11.995], [1.636, 7.568, 6.325], [1.62, 6.052, 14.778], [5.764, 4.244, 8.498], [8.198, 1.858, 11.153], [4.984, 2.187, 11.781], [8.265, 1.59, 6.434], [5.096, 7.751, 8.645], [0.789, 6.89, 10.746], [4.724, 2.966, 10.391], [7.92, 10.059, 10.18], [0.289, 7.352, 5.398], [3.415, 0.221, 6.259], [10.289, 6.103, 11.74], [5.533, 8.59, 9.984], [9.588, 9.929, 8.262], [8.807, 4.08, 12.258], [5.424, 0.618, 11.416], [9.426, 10.316, 12.397], [7.849, 1.303, 8.013], [10.303, 8.498, 8.312], [2.657, 5.803, 8.572], [1.49, 5.9, 9.68], [7.112, 9.356, 7.631], [8.732, 4.411, 6.425], [4.313, 8.902, 7.809], [8.168, 8.371, 5.397], [0.964, 1.682, 9.475], [1.875, 2.376, 10.608], [0.014, 8.026, 9.87], [4.19, 2.051, 7.949], [7.878, 3.098, 5.932], [2.59, 2.666, 17.734], [4.604, 8.633, 17.976], [4.186, 5.844, 21.893], [1.474, 7.713, 19.75], [0.758, 4.26, 25.602], [1.232, 3.214, 21.662], [4.259, 4.261, 25.602], [0.759, 9.51, 25.602], [9.511, 1.851, 23.593], [10.295, 8.671, 16.669], [6.263, 0.726, 19.756], [7.759, 9.509, 25.602], [4.307, 6.416, 17.537], [3.089, 8.999, 19.314], [5.87, 7.062, 21.481], [4.26, 9.509, 25.602], [2.499, 6.86, 21.333], [6.01, 9.827, 23.782], [6.008, 1.854, 23.593], [9.51, 9.826, 23.782], [7.405, 2.36, 17.392], [2.64, 0.333, 19.892], [10.172, 7.95, 18.694], [2.508, 8.359, 25.173], [4.256, 7.069, 25.54], [3.856, 6.591, 19.5], [9.51, 3.11, 25.175], [6.155, 5.566, 20.018], [4.26, 5.694, 24.072], [7.762, 4.26, 25.603], [7.762, 7.068, 25.543], [4.261, 1.82, 25.549], [7.853, 10.027, 20.338], [2.509, 4.578, 23.784], [7.546, 0.561, 21.964], [1.02, 0.62, 21.833], [9.51, 4.574, 23.78], [6.01, 3.109, 25.176], [9.51, 8.358, 25.174], [4.461, 0.72, 21.951], [0.76, 7.068, 25.546], [4.261, 0.447, 24.077], [2.504, 7.105, 23.589], [3.648, 8.489, 21.148], [0.76, 1.819, 25.548], [8.068, 4.407, 18.618], [4.215, 4.456, 20.017], [0.454, 0.471, 19.973], [2.511, 1.857, 23.594], [2.064, 5.026, 20.149], [9.312, 2.763, 18.409], [2.51, 3.111, 25.177], [4.432, 1.933, 17.211], [1.741, 4.029, 16.432], [2.82, 1.764, 21.47], [6.011, 4.577, 23.784], [6.01, 7.102, 23.59], [6.049, 2.013, 21.474], [3.877, 4.487, 17.942], [10.085, 4.219, 20.083], [7.609, 6.133, 21.93], [7.761, 0.444, 24.075], [0.759, 5.696, 24.073], [7.663, 3.585, 21.198], [5.69, 2.994, 19.448], [7.76, 1.818, 25.544], [0.761, 0.446, 24.076], [9.032, 1.265, 19.705], [7.762, 5.693, 24.073], [9.513, 7.102, 23.591], [6.01, 8.359, 25.172], [2.511, 9.83, 23.785], [6.223, 0.008, 17.405], [0.276, 4.959, 15.992], [10.466, 0.007, 14.758], [3.148, 7.833, 14.065], [4.131, 5.95, 15.423], [0.764, 2.216, 18.679], [10.492, 6.158, 17.22], [6.554, 8.613, 17.327], [9.048, 6.576, 19.747], [1.869, 0.91, 16.613], [9.761, 9.302, 20.23], [5.964, 1.692, 18.11], [0.683, 5.707, 21.886], [6.554, 8.583, 20.563], [1.038, 9.705, 18.392], [7.978, 5.107, 20.26], [9.564, 0.886, 17.169], [6.256, 6.788, 17.459], [9.93, 5.106, 14.294], [0.841, 4.459, 20.942], [4.407, 3.249, 21.681], [0.35, 10.397, 16.589], [3.091, 2.754, 19.64], [7.014, 5.794, 10.289], [6.869, 8.655, 15.677], [7.038, 6.045, 13.122], [2.872, 6.78, 15.22], [8.111, 8.799, 18.281], [6.352, 6.75, 11.795], [2.683, 7.461, 16.589], [4.51, 6.646, 12.045]]}, "structure_after_r2SCAN": {"cell_angstrom": [10.5, 10.5, 31.0], "elements": "Si O Si O O O O O O Si O O O O Si Si O Si O Si O O O O Si O Si Si O O Si O O Si Si Si O O O Si O Si O O O Si Si Si Si O O O O O O O O O O O Si Si O O Si O O Si O O O O Hf O O O O O O O O O O O Hf Hf Hf O Hf O O O O O Hf Hf O O Hf O Hf O O O Hf O O O O Hf Hf O O Hf O O O O Hf Hf O O Hf Hf O O Hf O O Hf O O O Hf Hf O O O Hf O Hf O Hf O O Mo O O O O O Mo O O O Mo O O O Mo O O O P O Mo O O O O P O Mo O O", "tags": "1110101011001010111000011000011000001001101011011110011011100010000111001111212221121112122211122121222212112221222121112112111221111221122122221111111111111111111111111111111", "positions_angstrom": [[5.329, 9.492, 11.369], [10.353, 0.784, 10.21], [3.317, 7.731, 12.47], [9.895, 1.526, 6.326], [6.299, 2.778, 12.586], [2.95, 8.216, 5.603], [1.955, 7.468, 11.685], [3.954, 6.67, 9.028], [8.812, 1.904, 13.696], [10.052, 0.822, 13.518], [7.539, 0.433, 5.557], [5.524, 9.154, 5.528], [1.132, 3.975, 12.512], [8.316, 4.594, 7.969], [9.005, 0.458, 11.015], [4.426, 3.384, 8.851], [3.519, 2.367, 12.572], [6.93, 5.344, 8.668], [9.764, 3.568, 16.533], [0.412, 2.685, 6.868], [1.203, 8.597, 7.515], [1.874, 0.763, 8.493], [1.94, 2.366, 6.452], [6.32, 6.789, 8.059], [10.198, 4.776, 12.732], [10.326, 4.081, 6.304], [7.068, 9.426, 5.999], [8.041, 10.284, 8.598], [0.317, 2.795, 8.497], [6.446, 8.601, 12.229], [1.9, 2.559, 12.222], [9.375, 7.399, 7.549], [2.1, 6.208, 7.098], [9.219, 7.242, 5.931], [4.06, 9.236, 6.258], [2.875, 1.327, 7.303], [0.939, 1.476, 12.945], [3.12, 4.274, 8.523], [8.546, 5.795, 5.606], [7.962, 2.686, 12.52], [3.868, 9.164, 11.97], [1.636, 7.568, 6.325], [1.645, 6.014, 14.776], [5.764, 4.244, 8.498], [8.182, 1.822, 11.169], [4.971, 2.176, 11.784], [8.265, 1.59, 6.434], [5.095, 7.749, 8.656], [0.779, 6.868, 10.752], [4.719, 2.957, 10.386], [7.931, 10.039, 10.173], [0.289, 7.352, 5.398], [3.415, 0.221, 6.259], [10.267, 6.072, 11.724], [5.525, 8.586, 9.987], [9.588, 9.929, 8.262], [8.803, 4.046, 12.256], [5.384, 0.604, 11.401], [9.446, 10.285, 12.394], [7.849, 1.303, 8.013], [10.303, 8.498, 8.312], [2.657, 5.803, 8.572], [1.481, 5.9, 9.662], [7.112, 9.356, 7.631], [8.732, 4.411, 6.425], [4.313, 8.902, 7.809], [8.168, 8.371, 5.397], [0.956, 1.677, 9.481], [1.874, 2.351, 10.609], [0.016, 8.018, 9.866], [4.19, 2.051, 7.949], [7.878, 3.098, 5.932], [2.671, 2.621, 17.772], [4.649, 8.58, 17.968], [4.276, 5.821, 21.92], [1.528, 7.645, 19.771], [0.85, 4.222, 25.643], [1.316, 3.163, 21.709], [4.351, 4.223, 25.643], [0.851, 9.472, 25.644], [9.603, 1.813, 23.634], [10.364, 8.598, 16.722], [6.331, 0.696, 19.8], [7.851, 9.47, 25.643], [4.352, 6.38, 17.553], [3.127, 8.947, 19.316], [5.97, 7.017, 21.536], [4.352, 9.471, 25.644], [2.578, 6.821, 21.367], [6.102, 9.788, 23.824], [6.1, 1.815, 23.634], [9.602, 9.788, 23.823], [7.493, 2.296, 17.423], [2.715, 0.288, 19.909], [10.224, 7.887, 18.76], [2.6, 8.321, 25.214], [4.348, 7.031, 25.581], [3.912, 6.558, 19.504], [9.602, 3.071, 25.216], [6.228, 5.533, 20.06], [4.352, 5.656, 24.113], [7.854, 4.222, 25.644], [7.854, 7.03, 25.584], [4.353, 1.781, 25.591], [7.915, 10.002, 20.372], [2.601, 4.54, 23.825], [7.638, 0.524, 22.002], [1.097, 0.564, 21.855], [9.602, 4.535, 23.821], [6.102, 3.071, 25.217], [9.602, 8.32, 25.215], [4.544, 0.682, 21.988], [0.852, 7.029, 25.588], [4.353, 0.409, 24.118], [2.596, 7.067, 23.63], [3.681, 8.456, 21.156], [0.852, 1.78, 25.59], [8.148, 4.367, 18.658], [4.297, 4.413, 20.048], [0.526, 0.435, 19.996], [2.603, 1.818, 23.636], [2.16, 4.973, 20.206], [9.389, 2.733, 18.453], [2.602, 3.073, 25.218], [4.527, 1.937, 17.229], [1.813, 3.947, 16.4], [2.902, 1.712, 21.504], [6.103, 4.539, 23.826], [6.102, 7.064, 23.632], [6.127, 1.973, 21.524], [3.912, 4.454, 17.967], [10.182, 4.183, 20.126], [7.716, 6.094, 21.96], [7.853, 0.406, 24.116], [0.851, 5.658, 24.114], [7.752, 3.538, 21.248], [5.784, 2.969, 19.468], [7.852, 1.78, 25.586], [0.853, 0.408, 24.117], [9.103, 1.245, 19.734], [7.854, 5.655, 24.114], [9.605, 7.064, 23.632], [6.102, 8.321, 25.214], [2.603, 9.792, 23.827], [6.258, -0.046, 17.455], [0.336, 4.87, 16.006], [10.471, -0.024, 14.779], [3.159, 7.806, 14.072], [4.157, 5.905, 15.406], [0.841, 2.201, 18.698], [10.6, 6.054, 17.248], [6.612, 8.58, 17.34], [9.122, 6.531, 19.758], [1.929, 0.844, 16.654], [9.826, 9.278, 20.248], [6.042, 1.656, 18.145], [0.761, 5.656, 21.934], [6.648, 8.542, 20.631], [1.112, 9.66, 18.424], [8.044, 5.052, 20.307], [9.669, 0.801, 17.245], [6.294, 6.751, 17.448], [9.954, 5.051, 14.299], [0.931, 4.413, 20.991], [4.493, 3.215, 21.713], [0.426, 10.317, 16.612], [3.184, 2.699, 19.665], [7.028, 5.803, 10.282], [6.947, 8.631, 15.692], [7.021, 6.052, 13.161], [2.896, 6.73, 15.229], [8.149, 8.75, 18.312], [6.369, 6.752, 11.82], [2.715, 7.427, 16.585], [4.518, 6.634, 12.047]]}, "run_times": ["melt and quench of 2 cells with the learned potential PET-MAD, 64 runs (175 atoms): 2,249 to 5,786 s each on 4 vCPUs (AMD EPYC, Intel Xeon).", "r²SCAN relaxation, 127 runs (175 atoms): 171 to 1,363 s each on 16 vCPUs (AMD EPYC, Intel Xeon).", "HSE06 single point, 3 runs (175 atoms): 626 to 751 s each on 16 vCPUs (AMD EPYC).", "r²SCAN relaxation (175 atoms): 1,046 s on 16 vCPUs (Intel Xeon)."]}